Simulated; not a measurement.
{"material": "amorphous SiO₂/largely crystalline HfO₂ with an oxide layer of 75% Sm and 25% Al", "family": "dipole layers between amorphous silica and largely crystalline hafnia", "design": {"dopant": "Sm", "codopant": "Al", "share": 25}, "added_cations_1e14_per_cm2": {"Al": 1.81, "Sm": 5.44}, "method": "Learned potentials made this structure. NEP89 quenched the two films, and PET-MAD relaxed them, and then, with every mass set to 25 u, melted the middle of the stack at 5000 K, held it at 3200 K for 4.5 ps, cooled it to 1400 K in 9 ps and then to 100 K, and relaxed it. r²SCAN in our DFT code at 500 eV (PAW, Γ point, dipole correction) then relaxed it for up to 12 steps, towards 0.12 eV/Å. Atoms tagged 0 stayed where the potentials put them, and those tagged 2 moved as one body. The undoped stacks' and crystalline oxides' values were calculated beforehand in our DFT code, with the same PAW files. A threshold shift is the vacuum step of a blank, which is the same stack with a layer of HfO₂, less this stack's. The learned potential is poor for open 4f shells, so it melted Y in place of Sm, and only the DFT relaxation tells the two apart. There Sm is trivalent, with its 4f electrons held in the core, so their levels are left out of the gap.", "check_against_measurements": "This method missed its check: for six elements, differences between mean shifts were 0.32 V off, where 0.25 was allowed and predicting no change gives 0.44. That supports a large change's direction, and not its size. The other quantities are unchecked. Measured with Al alone, in other stacks: +40 mV for each 10¹⁴/cm² (Suarez-Segovia et al., IEEE Electron Device Letters), and +0.12 V for 0.56 nm of its oxide (Zheng et al., IEEE Transactions on Electron Devices, 2022). No measured shift was compared for Sm.", "limits": "There is no silicon channel, gate metal or fixed charge, and the layer was put at the interface by hand. The potentials have no explicit long-range electrostatics. PET-MAD's energies favour large dipoles more than r²SCAN's do, so it probably exaggerates differences between layers. The slab's free faces can set its gap. The melt's height is fixed by an assumed volume for each oxide, which the added thickness mostly repeats.", "note": "This is one small glass. Its step scatters from glass to glass by 0.6 to 1.2 V, depending on the layer, so only the mean of many is a prediction. A state's shares are as our DFT code divides it among the atoms, and another division would give other shares.", "caution": "Some of these results are doubtful; see the notes after them.", "zero_of_the_shifts": "The blank only adds HfO₂ to HfO₂, which should shift nothing, yet its vacuum step lies 0.26 ± 0.05 V from that of the stack with no layer, for an unknown cause. So the zero of these shifts is unsure by about that much, and those from the blank were mostly more negative than the measured ones.", "threshold_shift_of_all_cells_V": {"mean": -0.41, "standard_error": 0.08, "cells": 128, "mean_from_the_stack_with_no_layer": -0.145}, "r2SCAN": {"vacuum_step_hafnia_less_silica_eV": -3.261, "slab_gap_eV": 3.224, "highest_filled_state_shares": {"O": 0.96, "Si": 0.03, "Hf": 0.0, "Sm": 0.01, "Al": 0.0}, "lowest_empty_state_shares": {"O": 0.39, "Si": 0.0, "Hf": 0.61, "Sm": 0.0, "Al": 0.0}, "threshold_shift_V": 1.581, "largest_force_left_eV_per_angstrom": 0.324, "dopants": {"Al": {"effective_coordination_number": 4.01, "oxygen_bond_angstrom": 1.782, "share_of_its_oxygens_on_Si": 0.5, "share_of_its_oxygens_on_Hf": 0.5}, "Sm": {"effective_coordination_number": 4.78, "oxygen_bond_angstrom": 2.306, "share_of_its_oxygens_on_Si": 0.56, "share_of_its_oxygens_on_Hf": 0.59}}, "Si_O_Si_bridges": 40, "oxygens_on_one_Si": 16, "O_O_bonds": 0}, "structure_from_the_learned_potentials": {"cell_angstrom": [10.5, 10.5, 29.0], "elements": "O O Si O O Si O Si Si O O O Si O O O O O O O O O O Si O O O O O Si Si O Si Si O O O O Si O O O O Si Si O Si Si Si O O Si Si O Si O O O Si O O O Si O Si O O Si O O O Si O O Hf O O O Hf O Hf O O O O O O Hf O O Hf O O O O O Hf O Hf O Hf O Hf O Hf Hf O Hf Hf Hf O Hf O O Hf O O Hf O Hf O Hf O O O O O O O O Hf Hf O Hf O O O O Hf O Hf O O O O O Sm O O O O Al Sm O Sm Al Sm O O O Sm O O Sm", "tags": "10111001000001111011110001100110010111100010001010000010110100100001101012122121121112211211112112221122221222212121212211221221111211122221121211111111111111111111", "positions_angstrom": [[6.583, 6.812, 10.942], [4.267, 9.809, 8.739], [2.619, 1.725, 11.624], [10.267, 3.475, 13.628], [1.054, 2.166, 11.729], [1.011, 0.326, 6.692], [6.202, 9.382, 6.819], [8.18, 9.159, 13.149], [4.406, 6.244, 7.161], [1.91, 1.123, 5.59], [3.037, 5.492, 7.551], [6.726, 3.792, 5.131], [10.164, 8.204, 6.579], [1.197, 6.567, 9.812], [9.147, 10.437, 13.405], [3.831, 8.339, 12.375], [9.2, 3.537, 11.203], [7.624, 4.59, 7.549], [2.24, 9.38, 10.53], [6.842, 9.674, 13.993], [3.554, 2.915, 12.315], [2.955, 1.299, 10.064], [8.337, 10.475, 7.809], [10.288, 6.881, 9.121], [7.386, 8.302, 8.858], [1.817, 4.02, 9.274], [7.921, 8.92, 11.573], [5.408, 3.419, 7.413], [9.9, 5.67, 8.115], [2.587, 9.328, 12.181], [8.282, 6.783, 15.155], [10.489, 1.35, 7.397], [3.357, 1.663, 6.117], [1.885, 5.218, 10.393], [8.288, 2.269, 6.478], [0.992, 4.757, 11.673], [3.389, 5.521, 10.766], [4.416, 5.094, 13.769], [7.714, 7.766, 10.387], [9.252, 4.658, 5.627], [2.946, 2.609, 7.398], [0.332, 9.541, 5.966], [1.399, 9.001, 13.228], [2.288, 4.052, 7.726], [7.985, 3.82, 6.159], [8.599, 2.178, 9.113], [7.94, 2.881, 10.399], [4.647, 9.438, 7.198], [2.801, 10.324, 9.322], [0.233, 6.815, 5.944], [1.908, 10.267, 7.916], [6.268, 4.406, 8.402], [8.918, 1.454, 7.716], [4.84, 5.424, 5.795], [1.868, 2.667, 16.059], [10.433, 8.205, 8.193], [2.966, 0.416, 12.522], [6.737, 3.898, 9.86], [7.622, 9.087, 7.473], [9.166, 7.049, 10.258], [4.16, 0.255, 6.345], [5.475, 5.844, 8.369], [0.095, 3.464, 12.068], [4.175, 7.852, 6.951], [10.364, 5.351, 6.582], [8.543, 8.26, 6.42], [1.026, 4.237, 6.725], [4.014, 3.462, 13.782], [5.316, 6.045, 18.35], [4.233, 2.712, 5.201], [7.189, 1.851, 11.354], [5.255, 3.833, 5.816], [0.575, 3.771, 16.156], [6.668, 0.723, 23.809], [6.782, 2.614, 19.784], [6.671, 4.223, 23.818], [1.416, 0.721, 23.809], [1.402, 1.16, 15.796], [2.712, 9.464, 23.44], [3.094, 9.452, 17.96], [6.686, 6.008, 19.803], [9.438, 2.471, 22.05], [5.909, 0.673, 19.988], [8.015, 7.425, 19.415], [8.208, 7.605, 16.598], [9.109, 7.723, 23.861], [6.716, 5.97, 21.857], [4.184, 4.325, 18.275], [5.455, 4.229, 20.217], [6.713, 9.473, 21.852], [1.529, 5.967, 19.66], [0.359, 0.718, 20.219], [0.284, 7.68, 20.066], [5.551, 7.747, 20.277], [6.717, 2.48, 21.855], [10.454, 5.877, 18.114], [9.528, 3.961, 18.405], [1.464, 5.967, 21.857], [2.715, 2.467, 23.443], [6.668, 7.724, 23.81], [6.808, 9.238, 19.713], [8.434, 2.017, 18.915], [7.964, 9.47, 23.435], [4.184, 9.466, 22.05], [0.05, 0.721, 22.335], [7.965, 2.469, 23.439], [0.342, 7.942, 16.34], [7.965, 5.97, 23.442], [2.713, 5.965, 23.444], [0.05, 7.72, 22.336], [3.858, 7.717, 23.867], [4.06, 7.678, 17.918], [3.863, 4.215, 23.869], [0.37, 2.418, 18.258], [5.299, 7.717, 22.339], [2.901, 2.736, 17.422], [4.187, 5.968, 22.056], [9.774, 0.68, 18.138], [1.416, 7.717, 23.812], [0.053, 4.22, 22.34], [2.78, 4.184, 19.765], [1.85, 9.49, 19.689], [9.109, 0.718, 23.86], [9.436, 9.471, 22.044], [8.379, 9.707, 18.562], [3.857, 0.712, 23.862], [1.467, 2.477, 21.856], [7.936, 2.804, 14.681], [0.255, 4.22, 20.189], [2.929, 0.843, 19.716], [6.479, 2.948, 16.085], [5.304, 4.22, 22.343], [2.78, 3.345, 14.861], [1.683, 2.418, 19.785], [2.812, 7.605, 19.686], [4.189, 2.47, 22.056], [1.463, 9.468, 21.853], [9.112, 4.218, 23.863], [5.298, 0.718, 22.337], [7.954, 4.427, 19.586], [9.692, 7.916, 18.128], [1.42, 4.22, 23.817], [0.453, 9.546, 18.274], [9.437, 5.97, 22.053], [8.754, 7.888, 14.025], [9.437, 5.631, 15.179], [4.746, 6.533, 11.906], [8.33, 3.818, 16.817], [2.66, 5.851, 17.791], [6.791, 6.242, 14.85], [5.107, 4.442, 16.322], [5.128, 5.872, 15.264], [7.107, 1.36, 13.319], [9.167, 0.228, 16.31], [7.23, 9.676, 16.23], [9.402, 3.795, 15.113], [0.349, 9.935, 14.816], [5.347, 2.639, 14.274], [6.06, 1.006, 16.386], [4.196, 7.17, 16.001], [1.122, 6.032, 16.055], [5.58, 2.756, 18.171], [5.705, 9.139, 17.978], [4.434, 0.682, 18.009]]}, "structure_after_r2SCAN": {"cell_angstrom": [10.5, 10.5, 29.0], "elements": "O O Si O O Si O Si Si O O O Si O O O O O O O O O O Si O O O O O Si Si O Si Si O O O O Si O O O O Si Si O Si Si Si O O Si Si O Si O O O Si O O O Si O Si O O Si O O O Si O O Hf O O O Hf O Hf O O O O O O Hf O O Hf O O O O O Hf O Hf O Hf O Hf O Hf Hf O Hf Hf Hf O Hf O O Hf O O Hf O Hf O Hf O O O O O O O O Hf Hf O Hf O O O O Hf O Hf O O O O O Sm O O O O Al Sm O Sm Al Sm O O O Sm O O Sm", "tags": "10111001000001111011110001100110010111100010001010000010110100100001101012122121121112211211112112221122221222212121212211221221111211122221121211111111111111111111", "positions_angstrom": [[6.635, 6.721, 10.893], [4.267, 9.809, 8.739], [2.215, 1.546, 11.54], [10.261, 3.137, 13.532], [0.688, 2.027, 11.372], [1.011, 0.326, 6.692], [6.202, 9.382, 6.819], [8.094, 8.951, 12.952], [4.406, 6.244, 7.161], [1.91, 1.123, 5.59], [3.037, 5.492, 7.551], [6.726, 3.792, 5.131], [10.164, 8.204, 6.579], [1.174, 6.526, 9.84], [9.022, 10.178, 13.411], [3.928, 8.6, 12.257], [8.92, 3.509, 11.284], [7.624, 4.59, 7.549], [2.162, 9.181, 10.394], [6.662, 9.298, 13.688], [3.101, 2.726, 12.264], [2.862, 1.125, 10.119], [8.337, 10.475, 7.809], [10.288, 6.881, 9.121], [7.386, 8.302, 8.858], [1.812, 3.989, 9.278], [7.9, 8.949, 11.369], [5.408, 3.419, 7.413], [9.9, 5.67, 8.115], [2.432, 9.114, 12.03], [8.123, 6.5, 14.812], [10.489, 1.35, 7.397], [3.357, 1.663, 6.117], [1.805, 5.155, 10.422], [8.288, 2.269, 6.478], [0.826, 4.632, 11.638], [3.277, 5.464, 10.904], [4.219, 4.938, 13.556], [7.723, 7.703, 10.311], [9.252, 4.658, 5.627], [2.946, 2.609, 7.398], [0.332, 9.541, 5.966], [1.371, 8.409, 13.007], [2.288, 4.052, 7.726], [7.985, 3.82, 6.159], [8.599, 2.178, 9.113], [7.796, 2.795, 10.351], [4.647, 9.438, 7.198], [2.773, 10.21, 9.287], [0.233, 6.815, 5.944], [1.908, 10.267, 7.916], [6.268, 4.406, 8.402], [8.918, 1.454, 7.716], [4.84, 5.424, 5.795], [1.73, 2.553, 15.92], [10.433, 8.205, 8.193], [2.255, 0.229, 12.517], [6.644, 3.862, 9.859], [7.622, 9.087, 7.473], [9.178, 7.009, 10.261], [4.16, 0.255, 6.345], [5.475, 5.844, 8.369], [-0.108, 3.334, 11.941], [4.175, 7.852, 6.951], [10.364, 5.351, 6.582], [8.543, 8.26, 6.42], [1.026, 4.237, 6.725], [3.688, 3.38, 13.62], [5.281, 5.811, 17.986], [4.233, 2.712, 5.201], [6.996, 1.65, 11.112], [5.255, 3.833, 5.816], [0.399, 3.582, 16.073], [6.621, 0.431, 23.424], [6.725, 2.344, 19.38], [6.624, 3.93, 23.434], [1.37, 0.429, 23.425], [1.589, 1.021, 15.529], [2.666, 9.171, 23.056], [2.943, 9.124, 17.569], [6.674, 5.746, 19.413], [9.392, 2.178, 21.665], [5.845, 0.413, 19.626], [7.947, 7.195, 19.069], [8.104, 7.26, 16.283], [9.063, 7.43, 23.477], [6.67, 5.677, 21.472], [4.141, 4.098, 18.004], [5.412, 3.96, 19.845], [6.666, 9.18, 21.467], [1.455, 5.677, 19.281], [0.32, 0.412, 19.876], [0.224, 7.37, 19.741], [5.469, 7.469, 19.901], [6.67, 2.187, 21.47], [10.375, 5.605, 17.779], [9.549, 3.64, 17.935], [1.418, 5.675, 21.472], [2.668, 2.174, 23.058], [6.622, 7.432, 23.426], [6.68, 8.977, 19.31], [8.434, 1.775, 18.64], [7.918, 9.177, 23.051], [4.138, 9.173, 21.665], [0.004, 0.428, 21.951], [7.919, 2.176, 23.055], [0.229, 7.646, 15.973], [7.918, 5.677, 23.058], [2.667, 5.672, 23.06], [0.003, 7.427, 21.952], [3.812, 7.424, 23.482], [3.972, 7.402, 17.591], [3.816, 3.923, 23.484], [0.375, 2.055, 17.904], [5.252, 7.425, 21.955], [2.811, 2.569, 17.235], [4.141, 5.675, 21.672], [9.724, 0.36, 17.956], [1.37, 7.424, 23.428], [0.007, 3.928, 21.955], [2.741, 3.937, 19.512], [1.787, 9.181, 19.331], [9.063, 0.425, 23.476], [9.39, 9.179, 21.659], [8.258, 9.456, 18.186], [3.811, 0.419, 23.478], [1.421, 2.184, 21.471], [7.582, 2.644, 14.143], [0.185, 3.894, 19.78], [2.864, 0.538, 19.346], [6.314, 2.725, 15.716], [5.257, 3.927, 21.959], [2.513, 3.485, 14.779], [1.681, 2.162, 19.412], [2.744, 7.318, 19.35], [4.143, 2.177, 21.671], [1.416, 9.175, 21.468], [9.066, 3.926, 23.478], [5.252, 0.425, 21.952], [7.872, 4.184, 19.022], [9.638, 7.563, 17.75], [1.374, 3.927, 23.433], [0.368, 9.193, 17.96], [9.391, 5.677, 21.668], [8.617, 7.586, 13.697], [9.227, 5.311, 14.809], [4.75, 6.616, 11.879], [8.227, 3.372, 16.401], [2.605, 5.562, 17.48], [6.6, 6.036, 14.504], [5.002, 4.229, 16.046], [4.979, 5.648, 15.021], [6.452, 1.013, 13.0], [9.287, 0.092, 16.075], [7.333, 9.483, 15.888], [9.077, 3.502, 14.737], [0.457, 9.803, 14.506], [4.919, 2.42, 14.081], [5.987, 0.768, 15.879], [3.985, 6.924, 15.665], [1.11, 5.76, 15.45], [5.519, 2.48, 17.789], [5.597, 8.881, 17.582], [4.253, 0.418, 17.474]]}, "notes_on_the_results": {"known_limit": "Where our DFT code holds a lanthanide's 4f shell in the core, it uses pslibrary's PAW files with an added f projector. That projector was set by agreement with VASP, so a repeat in VASP isn't wholly independent. "}, "run_times": ["melt and quench of 2 cells with the learned potential PET-MAD, 64 runs (164 atoms): 2,030 to 4,439 s each on 4 vCPUs (AMD EPYC, Intel Xeon).", "r²SCAN relaxation in our DFT code, 128 runs (164 atoms): 111 to 1,265 s each on 16 vCPUs (AMD EPYC, Intel Xeon).", "HSE06 single point in our DFT code, 4 runs (164 atoms): 467 to 897 s each on 16 vCPUs (AMD EPYC, Intel Xeon)."]}